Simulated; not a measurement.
{"formula": "LaC", "space_group": "C2/m", "property": "plasma frequency and Fermi velocity", "method": {"name": "r²SCAN+rVV10", "program": "The DFT code and BoltzTraP2 26.3.1", "known_error": "In our tests on 28 metals, its plasma frequencies missed the measured ones by 13% in the median and were mostly too high, most of all in the magnets Fe and FeSn, at 1.7 and 2.6 times the measured."}, "notes": ["BoltzTraP2 interpolated the bands from 1126 irreducible k-points. The sums over the Fermi surface are at 300 K, without spin–orbit coupling. The plasma frequency is Drude's, unscreened. All electrons are taken to have one mean free path λ, which isn't calculated. Correlations that make electrons heavier are left out."], "values": {"plasma_frequency_eV": 2.97, "rms_fermi_velocity_1e5_m_per_s": 4.04, "resistivity_times_mean_free_path_1e-16_ohm_m2": 23.9, "lowest_plasma_frequency_eV": 2.48, "highest_plasma_frequency_eV": 3.57, "resistivity_times_mean_free_path_along_best_axis_1e-16_ohm_m2": 18.1, "resistivity_times_mean_free_path_along_worst_axis_1e-16_ohm_m2": 32.3}, "structure": {"cell": {"a": 7.831, "b": 3.772, "c": 6.733, "beta": 94.69}, "sites": [["La", "4i", 0.1302, 0, 0.2829], ["C", "4i", 0.4206, 0, 0.4532]], "relaxed_in": "r²SCAN+rVV10", "starting_structure": "a calculated one from the Alexandria database"}, "ground_state": {"method": "r²SCAN+rVV10", "program": "dft", "energy_above_hull_meV_per_atom": 7, "magnetic_order": "none"}, "notes_on_the_results": {"notes": ["The plasma frequency is 3.57 eV at 5° from a, 2.76 along b and 2.48 at 5° from the normal to the ab plane, with a root mean square of 2.97. On their own k-mesh, these sums have 0.51 states per eV and atom at the Fermi level.", "The resistivity times λ is 18.1 × 10⁻¹⁶ Ω m² along a, 25.4 along b and 32.3 normal to the ab plane, with a harmonic mean of 23.9.", "The remaining notes are on the crystal's structure and ground state.", "The crystal's relaxation began in space group P-1 with 4 atoms in the primitive cell, and ended within 0.03 Å of the higher symmetry of space group C2/m."]}, "run_times": {"this_property": ["r²SCAN+rVV10 single point with band energies, 3 runs (4 atoms, 486 k-points): from 8 s (bands at 320 k-points) to 13 s (bands at 1,126 k-points) on 16 vCPUs (AMD EPYC), summing to 30 s.", "BoltzTraP2, band interpolation and Boltzmann transport, 2 runs (4 atoms, 4 bands): 4 s (398 irreducible k-points) and 7 s (1,126 irreducible k-points) on 4 vCPUs (AMD EPYC).", "Together these used 8.7 vCPU-minutes."]}}